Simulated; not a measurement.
{"formula": "SnNb(PO4)2", "space_group": "C2/m", "property": "relaxed structure and formation energy", "method": {"name": "r²SCAN", "program": "dft", "known_error": "On oxides and halides in our tests, it missed measured formation enthalpies by 0.07 eV per atom and volumes by 1% on average. Its competing phases and elements may have used any of our builds. Put on one zero, their energies agreed within 0.13 meV per atom in nine of ten, but about one magnetic run in fifty ended in another state."}, "notes": ["A learned potential took the relaxation's first steps, and DFT finished it. No distortion of lower symmetry was looked for, except any that an order of spins or orbitals brings, so the crystal may be unstable against one.", "The values with spin–orbit coupling rest on a further run, with no atom moved and the spins started along c. All the others leave it out.", "The hull is built from a list of measured and predicted phases of these elements, in the same method. Most of those were relaxed by a learned potential and then loosely by DFT, which in a few left the potential's cell as it was.", "In our tests the cohesive energies of 22 transition metals missed by 0.4 eV per atom on average, and a compound carries its elements' errors in proportion.", "A label such as O1 counts that element's sites, in the structure's order.", "Through its 6 O, Sn shares edges with 2 Nb, and corners with 6 P. Through its 6 O, Nb shares edges with 2 Sn, and corners with 6 P. Through its 4 O, P shares corners with 3 Sn and 3 Nb.", "Our list of phases has no other structure of this formula, so none was compared.", "Its gap is called direct or indirect in the zone of the magnetic cell, which is twice as large as the crystal's primitive cell and folds its bands.", "r²SCAN can choose the wrong magnetic order, or give one to a crystal that really has none."], "caution": "Some of these results are doubtful; see the notes after them.", "structure": {"cell": {"a": 8.227, "b": 5.318, "c": 7.511, "beta": 92.32}, "sites": [["Sn", "2a", 0, 0, 0], ["Nb", "2c", 0, 0, 0.5], ["P", "4i", 0.3596, 0, 0.7271], ["O", "4i", 0.2317, 0, 0.5692], ["O", "4i", 0.2869, 0, 0.9075], ["O", "8j", 0.0358, 0.2601, 0.2956]], "relaxed_in": "r²SCAN", "before_relaxation": {"source": "a calculated one from the Alexandria database", "space_group": "C2/m", "cell": {"a": 8.385, "b": 5.372, "c": 7.585, "beta": 91.55}, "sites": [["Sn", "2a", 0, 0, 0], ["Nb", "2c", 0, 0, 0.5], ["P", "4i", 0.3554, 0, 0.7271], ["O", "4i", 0.2295, 0, 0.5709], ["O", "4i", 0.283, 0, 0.908], ["O", "8j", 0.0405, 0.2605, 0.296]]}}, "values": {"formation_energy_eV_per_atom": -2.299, "energy_above_hull_meV_per_atom": 83, "cohesive_energy_eV_per_atom": 5.56, "band_gap_eV": 0.88, "gap_is_direct": false, "least_direct_gap_eV": 0.96, "density_g_per_cm3": 4.06, "volume_Å3_per_atom": 13.68, "magnetic_order": "antiferromagnetic", "kind_of_order_is_decided_in_this_method": true, "net_moment_μB_per_formula_unit": 0.0, "formation_energy_with_spin_orbit_eV_per_atom": -2.296, "band_gap_with_spin_orbit_eV": 0.88, "dimensions_of_bonding": 3, "is_polar": false, "nearest_neighbours_Å": {"P–O": 1.5, "Nb–O": 1.96, "Sn–O": 2.49}, "neighbours": {"Sn": "6 O (2 at 2.49 and 4 at 2.62 Å)", "Nb": "6 O (2 at 1.96 and 4 at 2.10 Å) [NbO₆ octahedron, angles 83 to 97°]", "P": "4 O (1 at 1.50 and 3 at 1.55 Å)", "O1": "1 P at 1.55 Å and 1 Nb at 1.96 Å (P–O–Nb 146°)", "O2": "1 P at 1.50 Å and 1 Sn at 2.49 Å (P–O–Sn 132°)", "O3": "1 P at 1.55 Å, 1 Nb at 2.10 Å (P–O–Nb 136°) and 1 Sn at 2.62 Å"}, "shortest_distances_of_other_pairs_Å": {"Sn–Nb": 3.76}, "lowest_mixture_of_other_formulas": [{"formula": "NbO(PO4)", "space_group": "P2_1/c", "share_of_atoms": 0.583, "formation_energy_eV_per_atom": -2.694, "structure_is_from": "the Materials Project"}, {"formula": "Sn2P2O7", "space_group": "P-1", "share_of_atoms": 0.393, "formation_energy_eV_per_atom": -2.061, "structure_is_from": "the Materials Project"}, {"formula": "SnP", "space_group": "P-3", "share_of_atoms": 0.024, "formation_energy_eV_per_atom": -0.053, "structure_is_from": "our own calculations"}], "energy_above_that_mixture_meV_per_atom": 83}, "notes_on_the_results": {"notes": ["The formation energy is relative to grey Sn, bcc Nb, black P (measured enthalpies usually start from red P or else from white P, which lies higher) and O₂ molecules.", "Without a U, the gap in r²SCAN of a compound with moments on an open d shell can be several times too narrow."]}, "run_times": {"relaxation_and_ground_state": ["The learned potential PET-MAD, first guess at the structure, which DFT may not use (12 atoms): 12 s on 4 vCPUs (AMD EPYC).", "r²SCAN single point, 4 runs (12 atoms): from 9 s (120 k-points, light settings) to 15 s (128 k-points, spin-polarised, light settings) on 4 vCPUs (AMD EPYC), summing to 51 s.", "r²SCAN single point, 8 runs (spin-polarised): from 6 s (12 atoms, 240 k-points) to 18 s (24 atoms, 128 k-points) on 16 vCPUs (AMD EPYC), summing to 83 s.", "r²SCAN relaxation (12 atoms, 120 k-points, spin-polarised, 8 steps): 17 s on 16 vCPUs (AMD EPYC).", "r²SCAN single point with band energies, 3 runs (24 atoms, spin-polarised): from 17 s (45 k-points, bands at 13 k-points) to 65 s (128 k-points, bands at 232 k-points) on 16 vCPUs (AMD EPYC), summing to 1.8 min.", "r²SCAN+SOC single point with band energies (24 atoms, 45 k-points, bands at 13 k-points): 36 s on 16 vCPUs (AMD EPYC).", "Together these used 70 vCPU-minutes."]}}